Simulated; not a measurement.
{"material": "amorphous C₄₈H₂₇B₂₅ at 2.007 g/cm³", "nominal_atomic_percent": {"B": 25.0, "C": 48.0, "H": 27.0}, "how_its_cells_were_made": "Learned potentials (NEPs) cooled 6 melts of about 123 atoms (starting temperature 3500 to 4000 K) at 7.7 to 540 K/ps, at the stated density. Of several coolings of each, the amorphous one of lowest energy was annealed by the learned potential PET-MAD. The amorphous ones were 6 from NEP89. VASP, in r²SCAN+rVV10 without spin, then relaxed each glass's atoms at 0 K. Springs hindered gas molecules from forming while it was hot. The density is an input. So fast a quench leaves far more dangling bonds than a real film has, and the composition may really crystallise or unmix.", "cell": "Number 2 of 6. One cell's values scatter about the glass's.", "atoms_in_the_cell": {"B": 31, "C": 59, "H": 33}, "structure": {"method": "A learned potential's quench, last relaxed in r²SCAN+rVV10 by our DFT code.", "cubic_cell_side_angstrom": 9.623, "positions_angstrom": {"B": [[8.95, 6.37, 6.25], [3.7, 1.82, 8.09], [3.66, 9.52, 8.34], [0.67, 8.04, 4.12], [5.11, 4.44, 2.37], [3.97, 6.59, 8.68], [3.01, 2.26, 6.6], [1.47, 2.1, 5.9], [2.81, 1.22, 3.43], [5.2, 2.2, 8.84], [2.01, 9.29, 7.54], [3.52, 2.74, 3.95], [2.13, 6.68, 7.94], [5.58, 6.18, 1.69], [2.37, 0.63, 6.07], [7.41, 6.36, 0.59], [2.74, 5.36, 6.85], [3.17, 0.44, 0.64], [1.85, 2.46, 4.13], [6.63, 5.96, 4.88], [4.11, 7.48, 4.26], [9.28, 1.45, 7.96], [1.48, 4.76, 7.85], [2.38, 7.06, 4.22], [7.2, 1.7, 4.56], [0.39, 5.61, 5.02], [2.14, 8.77, 2.36], [1.05, 6.36, 1.96], [2.0, 2.38, 8.21], [4.48, 7.01, 6.02], [7.12, 7.89, 1.3]], "C": [[6.0, 5.88, 0.19], [1.54, 7.53, 2.82], [4.3, 9.19, 0.08], [5.37, 3.73, 1.07], [5.91, 9.27, 3.95], [5.4, 7.11, 9.1], [5.03, 8.34, 3.19], [8.56, 5.31, 0.93], [8.78, 4.16, 8.38], [9.24, 6.89, 4.64], [6.97, 4.42, 4.87], [0.2, 3.98, 7.26], [2.47, 0.87, 8.79], [7.05, 0.42, 3.7], [5.95, 4.17, 7.12], [0.45, 0.05, 4.26], [9.45, 4.7, 9.57], [2.64, 6.59, 9.5], [5.68, 4.45, 9.54], [1.89, 5.67, 4.84], [2.16, 3.77, 8.94], [1.95, 5.66, 0.88], [3.54, 9.28, 6.7], [5.48, 7.7, 1.89], [4.35, 4.02, 3.59], [8.44, 2.63, 4.52], [5.28, 9.49, 5.2], [5.03, 6.13, 4.86], [8.05, 0.21, 2.69], [2.89, 4.71, 5.37], [9.22, 5.85, 2.17], [5.1, 2.31, 0.82], [8.09, 0.81, 7.22], [9.17, 4.68, 6.06], [1.74, 0.84, 4.64], [8.0, 9.11, 1.51], [2.74, 3.18, 5.35], [7.82, 6.97, 5.07], [9.36, 0.85, 3.07], [2.69, 0.44, 2.1], [6.2, 3.54, 5.91], [5.09, 8.16, 0.53], [0.64, 2.47, 7.2], [1.23, 7.88, 7.51], [1.21, 4.64, 0.04], [5.24, 1.12, 5.86], [9.13, 1.24, 9.55], [0.82, 3.08, 3.14], [9.04, 9.38, 0.41], [5.63, 3.63, 8.37], [9.3, 2.28, 3.54], [9.6, 7.6, 7.03], [4.21, 4.95, 4.63], [3.7, 6.42, 7.2], [6.07, 2.18, 5.49], [8.33, 3.95, 5.16], [4.38, 8.54, 5.75], [6.27, 7.65, 8.0], [4.05, 1.07, 6.64]], "H": [[2.71, 5.14, 1.48], [7.92, 4.44, 1.19], [8.99, 8.47, 6.81], [8.63, 6.68, 2.57], [9.15, 5.11, 2.95], [3.16, 4.01, 9.28], [5.8, 1.66, 1.36], [5.93, 1.31, 8.46], [1.7, 7.92, 5.03], [7.32, 7.67, 8.29], [0.76, 4.14, 3.37], [8.17, 0.55, 6.17], [6.24, 7.05, 7.09], [0.25, 1.79, 0.51], [8.15, 3.3, 8.6], [6.7, 4.03, 3.9], [2.59, 7.6, 0.28], [4.13, 2.09, 1.29], [6.2, 5.22, 7.12], [1.14, 2.94, 2.11], [8.06, 4.93, 8.08], [5.89, 5.49, 2.72], [0.41, 0.81, 2.22], [8.8, 8.74, 9.19], [9.41, 0.16, 5.11], [5.98, 8.66, 7.72], [7.56, 0.05, 7.77], [4.05, 1.5, 3.93], [7.42, 1.69, 7.25], [7.52, 8.01, 5.21], [4.25, 9.07, 2.85], [0.42, 9.05, 0.71], [8.16, 1.68, 0.16]]}}, "density": {"method": "It's an input.", "g_per_cm3": 2.01}, "pressure": {"method": "The static pressure at that density, in r²SCAN+rVV10 by our DFT code.", "known_error": "It was within 1.5 GPa of VASP's in 19 films. It depends on the quench, and isn't a prediction of a deposited film's stress.", "gpa": 2.9}, "thermal_conductivity": {"method": "Calculated by the harmonic theory of Allen and Feldman, in r²SCAN+rVV10 without spin, by our plane-wave PAW DFT code. That relaxed the cell's atoms again at its volume, to 0.003 eV/Å, and found its force constants by perturbation theory, at 500 eV and the k-point (¼, ¼, ¼). They were interpolated to 4×4×4 wavevectors. The long-ranged forces of the Born charges are left out in this cell, where the filled and empty levels at that k-point, which may be a defect's, lie within 0.5 eV, and the levels there are smeared by 0.05 eV. A mode's diffusivity sums its couplings to the others by the heat flux, and we gave that sum's delta function a Gaussian's standard deviation of 2.4 meV, which is four spacings of the lower half of the modes. The modes have Bose–Einstein statistics, and the structure is frozen at every temperature. Anharmonicity, the long free paths of sound waves, any electrons' heat and a film's interfaces are left out.", "known_error": "It failed its check, and can read far too low. For 17 films of silicon nitride, silicon and carbon at room temperature, it gave a median 0.7 of the measured value, and 0.4 to 1.0 for eight in ten. It told them apart no better than one constant does. Hydrogenated silicon came out at a third of the measured value, and a bulk diamond-like carbon at under a tenth. Three carbon films read 0.8 to 1.5 at room temperature, and 0.4 to 0.9 at 100 K.", "cautions": ["Some of these results are doubtful; see the notes after them."], "at_300_k_w_per_m_k": 1.27, "along_x_y_and_z_at_300_k_w_per_m_k": [1.1, 1.42, 1.3], "by_temperature_w_per_m_k": {"100 K": 0.387, "150 K": 0.66, "200 K": 0.903, "250 K": 1.11, "300 K": 1.27, "400 K": 1.51, "500 K": 1.67, "600 K": 1.77}, "notes_on_the_results": {"cautions": ["In this cell, halving or doubling the Gaussian changes the value at 100 K by 19%."]}}, "run_times": ["r²SCAN+rVV10 relaxation, perturbation theory and Allen–Feldman sums in our DFT code (123 atoms): 430 s on 16 vCPUs (AMD EPYC)."]}